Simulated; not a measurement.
{"fragment": "Mo(PF3)2", "formula": "MoP2F6", "face": "tetragonal MoSi₂(110)", "about": "Part of a network of reactions for the thermal atomic layer deposition of MoSi2 on itself. The slab was cut from the crystal at rev-vdW-DF2's lattice (a = 3.215, c = 7.867 Å), and is 6.8 Å thick, with its lowest 50% of atoms held and Mo and Si outermost. In rev-vdW-DF2 its surface energy is 8% above that of the lowest face that was tried, (112), at chemical potentials midway between those of the film's equilibria with its two neighbouring solids. In rev-vdW-DF2's tests of this slab with Cl, CO and an adatom, a finer k-mesh than the energies' moved an energy of adsorption by up to 0.005 eV (0.2%), a wider cell (where the site was the same) by 0.007 eV (0.3%), and more held layers by 0.04 eV (2.1%), where the percentages are of those energies' mean size. The film is taken to be this form of the crystal, though it may grow in another, or be amorphous.", "method": "Plane-wave PAW DFT. rev-vdW-DF2 made the structures and vibrations, from starts that learned potentials proposed, and r²SCAN+rVV10, optB88-vdW and RPBE are single points on those structures. optB88-vdW is close kin to rev-vdW-DF2, so their agreement shows little, and RPBE has no dispersion, so it binds large fragments too weakly. A star marks what is adsorbed. Each fragment is alone in its cell on a clean face, where a film that grows is crowded and rough. Energies are electronic, with no zero-point energy unless they say so. The slab is Mo28Si56, with its lowest 42 atoms held, in a cell of 1.25 nm² by 25 Å, with a dipole correction. Its k-mesh is 2×2 shifted for structures and 3×3 for energies, which are extrapolated from a Gaussian smearing of 0.2 eV. Each energy had a search for lower electronic states. rev-vdW-DF2's also tested for a magnet, and the other methods have spin only where it found one. Free molecules and solids were relaxed in rev-vdW-DF2 too, in cells and meshes of their own, and each method has one cutoff for them and the slab. Atoms count as bonded within 1.22 times the sum of their covalent radii plus 0.1 Å, and hollows of different stacking aren't told apart. Wavenumbers are with the slab held still, so by the reduced mass the stretch of a bond to one of its atoms is too low, by up to about half where that atom is much the lighter.", "search": "The learned potential PET-MAD relaxed 112 starts, which were made by docking it at random sites. It then tried 96 changes to the lowest. Another learned potential relaxed 144 more starts. DFT relaxed 6 of the proposed structures. Its state came from none of those searches' starts, but from a second search or a saddle's descent.", "known_errors": ["Against 9 binding energies of H, O and small molecules on Ru, Rh and Ir, derived from measurements, the mean absolute error was 0.33 eV (29% of the mean size) in rev-vdW-DF2, 0.49 (43%) in r²SCAN+rVV10, 0.33 (29%) in optB88-vdW and 0.29 (25%) in RPBE. In rev-vdW-DF2, all of them were too strong. RPBE's error is mostly that of NH₃ and two alkanes, which it binds too weakly or not at all. In rev-vdW-DF2, 7 differences between them of over 0.2 eV (0.61 on average) were 25% off, and 100% had the right sign. So rev-vdW-DF2 missed our pass mark (0.2 eV and 25%, with differences under 50% off and 85% right in sign). Trends between faces are barely tested. No measured case had a halogen, a precursor or a large ligand, or was on Mo or a compound.", "In all 26 whole reactions that were checked against tabulated enthalpies (of metal halides, carbonyls and RuO₄), all four methods put the way from the gaseous precursor to the film too far uphill, by a mean 1.6 to 1.9 eV a molecule (47% to 57% of the mean size). Their spread doesn't show this error, and how it's shared among the steps is unknown.", "A random 75 early fragments were searched again, about three times as hard and from another seed. In rev-vdW-DF2 that found a state over 0.1 eV lower (3% of a mean formation energy) in 6 of them, by at most 0.8 eV. The larger ones among them had had about 50 to 65 starts on PET-MAD, where later ones have 112."], "first_starts_that_became_something_else_on_PET-MAD": {"Mo(PF2)F(PF3)*": 21, "Mo(PF2)(PF3)* + F*": 15, "Mo(PF2)2F* + F*": 6, "Mo(PF)(PF3)* + 2 F*": 3, "others": 4}, "formation_energy_eV": {"reaction": "Mo(solid) + 6 HF(g) + 2 PH3(g) → Mo(PF3)2* + 6 H2(g)", "rev-vdW-DF2": -4.18, "r²SCAN+rVV10": -4.6, "optB88-vdW": -4.59, "RPBE": -2.32, "range": "2.28 eV, 58% of their mean size (0.42 eV without RPBE)", "signs": "agree"}, "in_rev-vdW-DF2": {"bonded": "Mo to 2 Mo and 2 Si; P to 1 Mo", "bonds_to_the_slab_Å": {"Mo1–Si(s)": [2.37, 2.37], "Mo1–Mo(s)": [2.46, 3.4], "P3–Mo(s)": [2.32]}, "own_bonds_Å": {"F2–P3": 1.59, "Mo1–F4": 2.47, "P3–F4": 1.67, "P3–F5": 1.59, "Mo1–P7": 2.38, "F6–P7": 1.6, "P7–F8": 1.59, "P7–F9": 1.59}, "bader_charge_e": -0.35, "bader_charges_e": {"Mo1": 0.26, "F2": -0.8, "P3": 2.06, "F4": -0.81, "F5": -0.8, "F6": -0.79, "P7": 2.15, "F8": -0.81, "F9": -0.81}, "work_function_eV": {"clean": 4.45, "with_it": 4.98}, "d_band_centre_of_the_bonded_atoms_when_clean_eV": -0.11, "largest_move_of_a_slab_atom_Å": 0.6, "wavenumbers_cm-1": "25 36 41 51 56 76 105 138 154 194 197 203 219 223 254 332 335 343 352 469 482 584 766 780 789 797 803", "poses_and_their_eV_above_it_on_the_structures_mesh": [["Mo to 2 Mo and 2 Si; P to 1 Mo", 0.0], ["Mo to 2 Mo and 3 Si", 0.33], ["Mo to 2 Mo and 2 Si; F to 1 Mo", 0.38], ["Mo to 2 Mo and 2 Si", 0.4]], "structure_Å": "Mo1 0.00 0.00 1.78; F2 0.29 4.49 3.17; P3 -0.60 3.55 2.25; F4 -0.07 2.15 2.99; F5 -1.92 3.64 3.13; F6 -1.39 -0.79 4.80; P7 -1.62 -0.96 3.23; F8 -3.14 -0.50 3.22; F9 -1.88 -2.52 3.28; Si(s) 0.33 1.38 -0.13; Si(s) 1.24 -1.60 0.54; Mo(s) -1.43 -0.86 -0.03; Mo(s) 2.78 0.67 -0.06; Mo(s) -0.63 3.67 -0.06"}, "notes_on_the_results": {"doubts": ["It has a ligand that touches its Mo only by another atom than the usual P, which is 3.63 Å away."]}, "run_times": ["a search for a fragment's poses with the learned potential PET-MAD (93 atoms): 1,720 s on 16 vCPUs (Intel Xeon).", "relaxations with a learned potential, and not DFT (93 atoms): 18 s on one shared H100.", "rev-vdW-DF2 relaxation of a slab, 7 runs (84 to 93 atoms): 23 to 624 s each on 16 vCPUs (AMD EPYC, Intel Xeon).", "rev-vdW-DF2 single point on a slab, with a search for lower electronic states, 3 runs (84 to 93 atoms): 23 to 497 s each on 16 vCPUs (AMD EPYC).", "r²SCAN+rVV10 single point on a slab, with a search for lower electronic states, 2 runs (84 to 93 atoms): 89 to 746 s each on 16 vCPUs (AMD EPYC, Intel Xeon).", "optB88-vdW single point on a slab, with a search for lower electronic states, 2 runs (84 to 93 atoms): 34 to 101 s each on 16 vCPUs (AMD EPYC, Intel Xeon).", "RPBE single point on a slab, with a search for lower electronic states, 2 runs (84 to 93 atoms): 37 to 185 s each on 16 vCPUs (AMD EPYC, Intel Xeon).", "rev-vdW-DF2 force constants of an adsorbate by finite differences in the DFT code, 2 runs (93 atoms): 291 to 622 s each on 16 vCPUs (AMD EPYC, Intel Xeon)."]}